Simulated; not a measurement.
{"formula": "Ba5SeS4", "space_group": "Immm", "property": "Seebeck coefficient against doping and temperature", "of": {"carriers": "holes"}, "method": {"name": "Boltzmann equation at a constant relaxation time, on HSE06's bands with spin–orbit coupling, as our own script fitted them to its levels and r²SCAN's", "program": "The DFT code and BoltzTraP2 26.3.1", "known_error": "In our only tests with gaps over 1 eV in r²SCAN, on three oxides and TiCoSb, whose gaps reach 2.2 eV, it fell short of all 14 measured coefficients, typically by a third. Our checks add no k-points between the lines that a note describes, so a value can occasionally be off by several times what they show, above all where many bands cross near an edge, as in a supercell."}, "notes": ["Each mass is that of one parabolic band with as many holes and the same conductivity or Seebeck coefficient.", "The values without an axis are for grains of all orientations side by side.", "While one sign of carrier conducts, the coefficient depends on how the relaxation time changes with energy, and not on its length. The second set of values has scattering in proportion to the density of states, which in doped crystals missed measurements by more, nearly always falling short, and sometimes had the wrong sign.", "Doping only moves the Fermi level in the static crystal's bands, which is crude at 10²¹ per cm³. Phonon drag and polarons are left out, and whether the crystal can be so doped or so heated isn't calculated.", "The remaining notes are on the crystal's structure and ground state.", "The gap in r²SCAN+rVV10 is typically 20 to 30% too narrow, by our tests."], "caution": "Some of these results are doubtful; see the notes after them.", "values": {"net_doping_per_cm3": [1e+18, 1e+19, 1e+20, 1e+21], "seebeck_coefficient_microvolt_per_K": {"300 K": [596, 400, 221, 74], "600 K": [702, 504, 308, 130], "900 K": [757, 558, 362, 176]}, "seebeck_coefficient_with_scattering_by_density_of_states_microvolt_per_K": {"300 K": [472, 279, 122, 42], "600 K": [612, 414, 227, 82], "900 K": [682, 484, 289, 116]}, "seebeck_coefficient_by_axis_microvolt_per_K": {"a": {"300 K": [580, 385, 209, 94], "600 K": [714, 516, 323, 156], "900 K": [777, 579, 382, 197]}, "b": {"300 K": [607, 411, 230, 72], "600 K": [702, 503, 307, 121], "900 K": [749, 550, 353, 163]}, "c": {"300 K": [574, 378, 196, 51], "600 K": [682, 484, 290, 129], "900 K": [762, 564, 368, 198]}}, "conductivity_over_relaxation_time_1e18_per_ohm_m_s": {"300 K": [0.028, 0.27, 2.7, 21], "600 K": [0.022, 0.22, 2.2, 18], "900 K": [0.018, 0.18, 1.8, 16]}, "conductivity_over_relaxation_time_by_axis_1e18_per_ohm_m_s": {"a": {"300 K": [0.018, 0.18, 1.6, 12], "600 K": [0.014, 0.14, 1.4, 13], "900 K": [0.013, 0.13, 1.2, 12]}, "b": {"300 K": [0.052, 0.52, 5.2, 44], "600 K": [0.044, 0.44, 4.3, 37], "900 K": [0.036, 0.36, 3.5, 30]}, "c": {"300 K": [0.013, 0.12, 1.1, 6.7], "600 K": [0.0083, 0.083, 0.8, 5.9], "900 K": [0.0066, 0.066, 0.65, 5.6]}}, "fermi_level_below_the_valence_band_top_eV": {"300 K": [-0.1, -0.04, 0.03, 0.14], "600 K": [-0.28, -0.16, -0.03, 0.12], "900 K": [-0.48, -0.3, -0.12, 0.08]}, "conductivity_mass_in_electron_masses": {"300 K": [1.0, 1.0, 1.1, 1.3], "600 K": [1.3, 1.3, 1.3, 1.5], "900 K": [1.5, 1.5, 1.6, 1.8]}, "seebeck_mass_in_electron_masses": {"300 K": [2.2, 2.2, 2.5, 2.6], "600 K": [2.5, 2.5, 2.5, 2.5], "900 K": [2.6, 2.6, 2.6, 2.6]}, "highest_power_factor_over_relaxation_time_1e10_W_per_m_K2_s": {"300 K": 16, "600 K": 33, "900 K": 49}, "doping_at_that_power_factor_per_cm3": {"300 K": 3e+20, "600 K": 6e+20, "900 K": 1e+21}, "seebeck_coefficient_at_that_power_factor_microvolt_per_K": {"300 K": 138, "600 K": 166, "900 K": 176}, "gap_of_these_bands_eV": 2.91}, "structure": {"cell": {"a": 4.548, "b": 6.44, "c": 22.755}, "sites": [["Ba", "2a", 0, 0, 0], ["Ba", "4i", 0, 0, 0.1993], ["Ba", "4i", 0, 0, 0.3964], ["Se", "2d", 0.5, 0, 0.5], ["S", "4j", 0.5, 0, 0.1005], ["S", "4j", 0.5, 0, 0.2984]], "relaxed_in": "r²SCAN+rVV10", "starting_structure": "a calculated one from the Alexandria database"}, "ground_state": {"method": "r²SCAN+rVV10", "program": "dft", "energy_above_hull_meV_per_atom": 4, "magnetic_order": "none"}, "notes_on_the_results": {"notes": ["The bands are r²SCAN's, corrected by a fit to HSE06's own levels at 40 k-points. Near the edges the fit misses a point that is left out of it by about 3 meV, on average.", "The bands have a gap of 2.91 eV, against a gap of 2.39 eV in r²SCAN with spin–orbit coupling.", "Within 0.3 eV of their top, the valence bands have maxima at Γ (one valley), at Γ (one valley, 0.04 eV lower), at a point near k = (0.4, 0, 0) (2 valleys, 0.09 eV lower), at the zone-boundary point k = (0, 0, 1) (one valley, 0.15 eV lower) and further off at other points. Here k is in the reciprocal axes of the conventional cell. Valleys with a barrier of under 15 meV between them count as one. Where two bands cross, the interpolation can make the crossing look like a valley.", "The sums count the calculated bands' states within 1.2 eV of the band edges, with BoltzTraP2's limit on the Fermi function's argument (fd._FD_XMAX) set to 60. For the second set, our script finds the mean squared velocity at each energy in bins of 0.005 meV, on up to eight randomly shifted k-meshes.", "BoltzTraP2 interpolated the bands from 848 k-points that symmetry leaves distinct, and misses further points near the edges by about 1 meV. The crystal's lattice planes lie up to 11.4 Å apart, so each k-point near a band edge was put on a line of 16 across the zone, at right angles to those planes. As a check, the sums were repeated with lines of half as many, and with a Fourier series that is smoother from one line to the next, each time with other random shifts. That changes the given tables of Seebeck coefficients and conductivities by 3% or less, with a coefficient's size taken as at least 86 μV/K and at most 500.", "The highest power factor is sought among the dopings of 10¹⁷ to 10²¹ per cm³ that give the coefficient the carriers' own sign, and leave the Fermi level within 0.5 eV of the gap. At 900 K it is still rising at one of those limits."]}, "run_times": {"this_property": ["r²SCAN single point, 2 runs (10 atoms): 11 s (25 k-points) and 19 s (120 k-points) on 4 vCPUs (AMD EPYC).", "r²SCAN single point with band energies, 2 runs (10 atoms, 25 k-points): 11 s (bands at 20 k-points) and 16 s (bands at 52 k-points) on 4 vCPUs (AMD EPYC).", "r²SCAN+SOC single point with band energies, 5 runs (10 atoms, 25 k-points): from 8 s (bands at 6 k-points) to 42 s (bands at 114 k-points) on 16 vCPUs (AMD EPYC), summing to 2.1 min.", "Gaussian-process model of a hybrid's correction to the bands, 3 runs: 2 s each on 4 vCPUs (AMD EPYC), summing to 6 s.", "HSE06+SOC single point with band energies, 2 runs (10 atoms, 15 k-points, light settings): 94 s (bands at 15 k-points) and 99 s (bands at 19 k-points) on 16 vCPUs (AMD EPYC).", "r²SCAN+SOC single point with band energies, 4 runs (10 atoms, 25 k-points): from 45 s (bands at 145 k-points) to 2.6 min (bands at 144 k-points) on 16 vCPUs (Intel Xeon), summing to 6.1 min.", "BoltzTraP2, band interpolation and Boltzmann transport, 3 runs (10 atoms, 17 bands): from 14 s (444 irreducible k-points) to 24 s (848 irreducible k-points) on 4 vCPUs (AMD EPYC), summing to 56 s.", "BoltzTraP2, band interpolation and search for valleys (10 atoms, 17 bands, 277 irreducible k-points): 3 s on 4 vCPUs (AMD EPYC).", "Together these used 3.2 vCPU-hours."]}}